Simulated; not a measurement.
{"material": "Si₀.₉₃₇₅Ge₀.₀₆₂₅/Si₀.₇₁₈₇₅Ge₀.₂₈₁₂₅ on Si₀.₇₅Ge₀.₂₅(001)", "family": "junctions of silicon, germanium and tin", "design": {"substrate": "Si0.75Ge0.25", "face": "001", "first": "Si0.9375Ge0.0625", "second": "Si0.71875Ge0.28125"}, "junction": "Si₀.₉₃₇₅Ge₀.₀₆₂₅/Si₀.₇₁₈₇₅Ge₀.₂₈₁₂₅ on Si₀.₇₅Ge₀.₂₅(001)", "substrate": "Si0.75Ge0.25", "face": "001", "method": "VASP. Each layer is strained to the substrate's lattice and relaxed in r²SCAN+rVV10. Its band edges are HSE06's, plus the shift that spin–orbit coupling gives the valence edge in r²SCAN. A superlattice of the two, relaxed in r²SCAN, lines them up. An alloy's conduction edge is the centre of its lowest unfolded valley. Its valence edge comes from the centre of its cell's three top levels, split again by the standard three-band formula, with its parents' calculated splitting under this strain and the cell's own strength of spin–orbit coupling.", "check_against_measurements": {"summary": "Against 19 measured junctions on (001), the barrier for holes missed by 0.10 eV on average, which passed narrowly. Most were measured by only one laboratory each, 17 have pure silicon as one side, and only three differ in tin, by up to 10%. The four barriers for electrons all join silicon to alloys with at most 35% germanium, so those in germanium-rich or tin alloys are unchecked, as are junctions of germanium with its tin alloys, the (110) face and the gaps.", "properties": {"barrier for holes": {"bar": "met", "least_change_taken_as_resolved": "0.2 eV"}, "barrier for electrons": {"bar": "missed, with only four measured junctions against the six needed, though those were 0.05 eV off on average", "least_change_taken_as_resolved": "0.2 eV"}}}, "limits": "The atoms are at rest and the interfaces abrupt. Each layer is taken as coherent and uniform, whether or not it could be grown so. This method's gaps are mostly too small, by up to about 0.3 eV in cubic III–V compounds, 0.5 in cubic II–VI ones and 0.9 in ZnO, so it can close a narrow gap that is really open. Against the centre of the top levels in cells of 256 atoms, in r²SCAN without spin–orbit coupling, an alloy's valence edge was mostly within 0.04 eV, but up to 0.12 too low in alloys of very unlike anions, whose highest, partly localised level lay up to 0.18 above it. The small cell also mixes the valleys, so the conduction edge can lie 0.3 eV above the cell's lowest level, and is then uncertain by about 0.1.", "definition": "A barrier is the step in energy that a carrier meets in passing from the first layer into the second, as the mean of the superlattice's two interfaces. For electrons it is the second layer's conduction edge less the first's, and for holes the first layer's valence edge less the second's.", "barriers_eV": {"HSE06": {"electrons": 0.183, "holes": -0.11}, "HSE06 with spin–orbit coupling": {"electrons": 0.183, "holes": -0.145}}, "alignment_as_calculated": "of type II, with electrons in the first layer and holes in the second, whose edges lie 0.83 eV apart, though its smaller barrier is near enough to zero for the method's error to change the type", "first_layer": {"material": "Si0.9375Ge0.0625", "cell": "one special quasirandom structure of 32 atoms", "unstrained_a_by_Vegards_law_A": 5.445, "mean_strain_in_plane_percent": 0.75, "strain_along_growth_axis_percent": -0.63, "mean_tensile_stress_in_plane_GPa": 1.4, "mean_bond_lengths_A": {"Si–Ge": 2.394, "Si–Si": 2.361}, "band_gap_eV": {"HSE06": 0.985, "HSE06 with spin–orbit coupling": 0.978}, "HSE06_valleys_above_conduction_edge_eV": {"Δ": [0.13, 0.13, 0.0], "X": [0.26, 0.26, 0.12], "L": [1.04, 1.04, 1.04, 1.04], "Γ": [2.2]}, "splitting_of_top_two_valence_bands_from_its_parents_under_this_strain_eV": 0.081, "small_cells_own_highest_level_above_the_valence_edge_eV": 0.003, "structure_before_relaxing": {"cell_A": [[7.758, 0.0, 0.0], [0.0, 7.758, 0.0], [0.0, 0.0, 10.813]], "symbols": ["Si", "Si", "Si", "Si", "Si", "Si", "Si", "Si", "Si", "Si", "Si", "Si", "Si", "Si", "Si", "Si", "Si", "Si", "Si", "Si", "Si", "Ge", "Si", "Si", "Si", "Si", "Si", "Si", "Si", "Si", "Si", "Ge"], "positions_A": [[0.0, 0.0, 0.676], [1.94, 0.0, 2.028], [1.94, 1.94, 3.379], [0.0, 1.94, 4.731], [0.0, 0.0, 6.083], [1.94, 0.0, 7.434], [1.94, 1.94, 8.786], [0.0, 1.94, 10.138], [0.0, 3.879, 0.676], [1.94, 3.879, 2.028], [1.94, 5.819, 3.379], [0.0, 5.819, 4.731], [0.0, 3.879, 6.083], [1.94, 3.879, 7.434], [1.94, 5.819, 8.786], [0.0, 5.819, 10.138], [3.879, 0.0, 0.676], [5.819, 0.0, 2.028], [5.819, 1.94, 3.379], [3.879, 1.94, 4.731], [3.879, 0.0, 6.083], [5.819, 0.0, 7.434], [5.819, 1.94, 8.786], [3.879, 1.94, 10.138], [3.879, 3.879, 0.676], [5.819, 3.879, 2.028], [5.819, 5.819, 3.379], [3.879, 5.819, 4.731], [3.879, 3.879, 6.083], [5.819, 3.879, 7.434], [5.819, 5.819, 8.786], [3.879, 5.819, 10.138]]}, "structure_after_relaxing": {"cell_A": [[7.758, 0.0, 0.0], [0.0, 7.758, 0.0], [0.0, 0.0, 10.821]], "symbols": ["Si", "Si", "Si", "Si", "Si", "Si", "Si", "Si", "Si", "Si", "Si", "Si", "Si", "Si", "Si", "Si", "Si", "Si", "Si", "Si", "Si", "Ge", "Si", "Si", "Si", "Si", "Si", "Si", "Si", "Si", "Si", "Ge"], "positions_A": [[-0.0, 0.001, 0.675], [1.936, 0.004, 2.033], [1.936, 1.943, 3.382], [0.004, 1.943, 4.73], [0.024, 0.003, 6.062], [1.936, 0.003, 7.434], [1.939, 1.94, 8.792], [0.003, 1.943, 10.15], [0.003, 3.878, 0.681], [1.936, 3.875, 2.034], [1.94, 5.815, 3.376], [0.004, 5.815, 4.729], [0.001, 3.876, 6.082], [1.936, 3.876, 7.435], [1.916, 5.818, 8.772], [0.004, 5.815, 10.149], [3.879, 0.024, 0.695], [5.822, 0.004, 2.034], [5.822, 1.939, 3.387], [3.875, 1.943, 4.73], [3.855, -0.0, 6.068], [5.822, 0.003, 7.435], [5.819, 1.963, 8.813], [3.876, 1.943, 10.15], [3.876, 3.855, 0.701], [5.822, 3.875, 2.035], [5.818, 5.819, 3.382], [3.875, 5.815, 4.73], [3.879, 3.879, 6.088], [5.823, 3.876, 7.436], [5.843, 5.795, 8.792], [3.876, 5.815, 10.15]]}}, "second_layer": {"material": "Si0.71875Ge0.28125", "cell": "one special quasirandom structure of 32 atoms", "unstrained_a_by_Vegards_law_A": 5.493, "mean_strain_in_plane_percent": -0.13, "strain_along_growth_axis_percent": -0.11, "mean_tensile_stress_in_plane_GPa": -0.0, "mean_bond_lengths_A": {"Ge–Ge": 2.422, "Si–Ge": 2.393, "Si–Si": 2.355}, "band_gap_eV": {"HSE06": 1.058, "HSE06 with spin–orbit coupling": 1.016}, "HSE06_valleys_above_conduction_edge_eV": {"Δ": [0.02, 0.02, 0.0], "X": [0.13, 0.12, 0.08], "L": [0.75, 0.75, 0.74, 0.75], "Γ": [2.05]}, "splitting_of_top_two_valence_bands_from_its_parents_under_this_strain_eV": 0.012, "small_cells_own_highest_level_above_the_valence_edge_eV": 0.0, "structure_before_relaxing": {"cell_A": [[7.758, 0.0, 0.0], [0.0, 7.758, 0.0], [0.0, 0.0, 10.999]], "symbols": ["Si", "Si", "Si", "Si", "Ge", "Si", "Si", "Ge", "Si", "Si", "Si", "Si", "Si", "Ge", "Si", "Si", "Ge", "Si", "Si", "Si", "Ge", "Ge", "Ge", "Si", "Si", "Si", "Ge", "Si", "Si", "Si", "Ge", "Si"], "positions_A": [[0.0, 0.0, 0.687], [1.94, 0.0, 2.062], [1.94, 1.94, 3.437], [0.0, 1.94, 4.812], [0.0, 0.0, 6.187], [1.94, 0.0, 7.562], [1.94, 1.94, 8.937], [0.0, 1.94, 10.312], [0.0, 3.879, 0.687], [1.94, 3.879, 2.062], [1.94, 5.819, 3.437], [0.0, 5.819, 4.812], [0.0, 3.879, 6.187], [1.94, 3.879, 7.562], [1.94, 5.819, 8.937], [0.0, 5.819, 10.312], [3.879, 0.0, 0.687], [5.819, 0.0, 2.062], [5.819, 1.94, 3.437], [3.879, 1.94, 4.812], [3.879, 0.0, 6.187], [5.819, 0.0, 7.562], [5.819, 1.94, 8.937], [3.879, 1.94, 10.312], [3.879, 3.879, 0.687], [5.819, 3.879, 2.062], [5.819, 5.819, 3.437], [3.879, 5.819, 4.812], [3.879, 3.879, 6.187], [5.819, 3.879, 7.562], [5.819, 5.819, 8.937], [3.879, 5.819, 10.312]]}, "structure_after_relaxing": {"cell_A": [[7.758, 0.0, 0.0], [0.0, 7.758, 0.0], [0.0, 0.0, 10.974]], "symbols": ["Si", "Si", "Si", "Si", "Ge", "Si", "Si", "Ge", "Si", "Si", "Si", "Si", "Si", "Ge", "Si", "Si", "Ge", "Si", "Si", "Si", "Ge", "Ge", "Ge", "Si", "Si", "Si", "Ge", "Si", "Si", "Si", "Ge", "Si"], "positions_A": [[0.007, -0.021, 0.718], [1.919, -0.003, 2.094], [1.936, 1.954, 3.419], [0.004, 1.968, 4.771], [0.039, 0.004, 6.148], [1.944, -0.0, 7.587], [1.96, 1.928, 8.921], [0.03, 1.943, 10.32], [0.014, 3.899, 0.716], [1.941, 3.882, 2.063], [1.939, 5.804, 3.425], [0.027, 5.791, 4.791], [-0.012, 3.876, 6.147], [1.94, 3.879, 7.539], [1.937, 5.831, 8.943], [0.025, 5.815, 10.325], [3.872, 0.003, 0.697], [5.839, 0.02, 2.063], [5.823, 1.947, 3.417], [3.875, 1.964, 4.764], [3.841, -0.0, 6.141], [5.815, -0.005, 7.539], [5.797, 1.977, 8.92], [3.85, 1.967, 10.298], [3.864, 3.877, 0.695], [5.816, 3.859, 2.032], [5.819, 5.812, 3.424], [3.852, 5.794, 4.785], [3.892, 3.879, 6.141], [5.819, 3.884, 7.492], [5.822, 5.781, 8.943], [3.855, 5.792, 10.304]]}}, "superlattice_before_relaxing": {"cell_A": [[7.758, 0.0, 0.0], [0.0, 7.758, 0.0], [0.0, 0.0, 32.693]], "symbols": ["Si", "Si", "Si", "Si", "Si", "Si", "Si", "Si", "Si", "Si", "Si", "Si", "Si", "Si", "Si", "Si", "Si", "Si", "Si", "Si", "Si", "Ge", "Si", "Si", "Si", "Si", "Si", "Si", "Si", "Si", "Si", "Ge", "Si", "Si", "Si", "Si", "Si", "Si", "Si", "Si", "Si", "Si", "Si", "Si", "Si", "Si", "Si", "Si", "Si", "Si", "Si", "Si", "Ge", "Si", "Si", "Ge", "Si", "Si", "Si", "Si", "Si", "Ge", "Si", "Si", "Ge", "Si", "Si", "Si", "Ge", "Ge", "Ge", "Si", "Si", "Si", "Ge", "Si", "Si", "Si", "Ge", "Si", "Si", "Si", "Si", "Si", "Si", "Si", "Si", "Si", "Ge", "Si", "Si", "Si", "Si", "Si", "Ge", "Si"], "positions_A": [[7.758, 0.001, 0.675], [1.936, 0.004, 2.033], [1.936, 1.943, 3.382], [0.004, 1.943, 4.73], [0.024, 0.003, 6.062], [1.936, 0.003, 7.434], [1.939, 1.94, 8.792], [0.003, 1.943, 10.15], [0.003, 3.878, 0.681], [1.936, 3.875, 2.034], [1.94, 5.815, 3.376], [0.004, 5.815, 4.729], [0.001, 3.876, 6.082], [1.936, 3.876, 7.435], [1.916, 5.818, 8.772], [0.004, 5.815, 10.149], [3.879, 0.024, 0.695], [5.822, 0.004, 2.034], [5.822, 1.939, 3.387], [3.875, 1.943, 4.73], [3.855, 7.758, 6.068], [5.822, 0.003, 7.435], [5.819, 1.963, 8.813], [3.876, 1.943, 10.15], [3.876, 3.855, 0.701], [5.822, 3.875, 2.035], [5.818, 5.819, 3.382], [3.875, 5.815, 4.73], [3.879, 3.879, 6.088], [5.823, 3.876, 7.436], [5.843, 5.795, 8.792], [3.876, 5.815, 10.15], [7.758, 0.001, 11.496], [1.936, 0.004, 12.854], [1.936, 1.943, 14.203], [0.004, 1.943, 15.551], [0.003, 3.878, 11.502], [1.936, 3.875, 12.855], [1.94, 5.815, 14.197], [0.004, 5.815, 15.55], [3.879, 0.024, 11.517], [5.822, 0.004, 12.855], [5.822, 1.939, 14.209], [3.875, 1.943, 15.552], [3.876, 3.855, 11.522], [5.822, 3.875, 12.856], [5.818, 5.819, 14.203], [3.875, 5.815, 15.551], [0.007, 7.738, 16.95], [1.919, 7.755, 18.326], [1.936, 1.954, 19.651], [0.004, 1.968, 21.002], [0.039, 0.004, 22.38], [1.944, 7.758, 23.819], [1.96, 1.928, 25.153], [0.03, 1.943, 26.551], [0.014, 3.899, 16.948], [1.941, 3.882, 18.294], [1.939, 5.804, 19.657], [0.027, 5.791, 21.023], [7.746, 3.876, 22.379], [1.94, 3.879, 23.771], [1.937, 5.831, 25.175], [0.025, 5.815, 26.557], [3.872, 0.003, 16.929], [5.839, 0.02, 18.295], [5.823, 1.947, 19.649], [3.875, 1.964, 20.996], [3.841, 7.758, 22.373], [5.815, 7.754, 23.771], [5.797, 1.977, 25.152], [3.85, 1.967, 26.53], [3.864, 3.877, 16.927], [5.816, 3.859, 18.263], [5.819, 5.812, 19.656], [3.852, 5.794, 21.017], [3.892, 3.879, 22.373], [5.819, 3.884, 23.724], [5.822, 5.781, 25.175], [3.855, 5.792, 26.536], [0.007, 7.738, 27.924], [1.919, 7.755, 29.3], [1.936, 1.954, 30.625], [0.004, 1.968, 31.976], [0.014, 3.899, 27.922], [1.941, 3.882, 29.268], [1.939, 5.804, 30.631], [0.027, 5.791, 31.997], [3.872, 0.003, 27.903], [5.839, 0.02, 29.269], [5.823, 1.947, 30.623], [3.875, 1.964, 31.97], [3.864, 3.877, 27.901], [5.816, 3.859, 29.237], [5.819, 5.812, 30.629], [3.852, 5.794, 31.991]]}, "superlattice_after_relaxing": {"cell_A": [[7.758, 0.0, 0.0], [0.0, 7.758, 0.0], [0.0, 0.0, 32.693]], "symbols": ["Si", "Si", "Si", "Si", "Si", "Si", "Si", "Si", "Si", "Si", "Si", "Si", "Si", "Si", "Si", "Si", "Si", "Si", "Si", "Si", "Si", "Ge", "Si", "Si", "Si", "Si", "Si", "Si", "Si", "Si", "Si", "Ge", "Si", "Si", "Si", "Si", "Si", "Si", "Si", "Si", "Si", "Si", "Si", "Si", "Si", "Si", "Si", "Si", "Si", "Si", "Si", "Si", "Ge", "Si", "Si", "Ge", "Si", "Si", "Si", "Si", "Si", "Ge", "Si", "Si", "Ge", "Si", "Si", "Si", "Ge", "Ge", "Ge", "Si", "Si", "Si", "Ge", "Si", "Si", "Si", "Ge", "Si", "Si", "Si", "Si", "Si", "Si", "Si", "Si", "Si", "Ge", "Si", "Si", "Si", "Si", "Si", "Ge", "Si"], "positions_A": [[7.759, 0.005, 0.666], [1.94, 0.006, 2.02], [1.942, 1.945, 3.369], [0.002, 1.944, 4.711], [0.024, 0.005, 6.05], [1.936, 0.004, 7.426], [1.939, 1.94, 8.789], [0.004, 1.942, 10.148], [0.0, 3.874, 0.671], [1.942, 3.873, 2.012], [1.941, 5.814, 3.36], [0.004, 5.814, 4.716], [0.0, 3.875, 6.072], [1.935, 3.875, 7.428], [1.915, 5.819, 8.767], [0.004, 5.816, 10.146], [3.878, 0.006, 0.667], [5.818, 0.0, 2.017], [5.816, 1.939, 3.369], [3.876, 1.943, 4.722], [3.855, 7.758, 6.059], [5.822, 0.004, 7.427], [5.819, 1.964, 8.81], [3.875, 1.944, 10.153], [3.879, 3.873, 0.661], [5.816, 3.879, 2.018], [5.817, 5.819, 3.37], [3.874, 5.815, 4.718], [3.879, 3.88, 6.08], [5.823, 3.875, 7.43], [5.843, 5.795, 8.789], [3.875, 5.814, 10.151], [7.758, -0.0, 11.498], [1.935, 0.002, 12.86], [1.929, 1.94, 14.21], [0.004, 1.936, 15.574], [0.005, 3.879, 11.499], [1.929, 3.877, 12.865], [1.935, 5.818, 14.213], [-0.002, 5.822, 15.573], [3.879, 0.024, 11.521], [5.823, 0.004, 12.86], [5.829, 1.941, 14.214], [3.876, 1.96, 15.542], [3.874, 3.855, 11.531], [5.829, 3.875, 12.858], [5.823, 5.818, 14.207], [3.881, 5.798, 15.55], [0.004, 7.761, 16.933], [1.916, 7.759, 18.315], [1.936, 1.958, 19.64], [0.007, 1.97, 21.0], [0.042, 0.004, 22.38], [1.945, 7.757, 23.825], [1.962, 1.929, 25.16], [0.032, 1.946, 26.564], [-0.0, 3.876, 16.916], [1.939, 3.878, 18.264], [1.935, 5.799, 19.638], [0.031, 5.789, 21.019], [7.748, 3.876, 22.379], [1.941, 3.88, 23.773], [1.937, 5.829, 25.183], [0.026, 5.812, 26.569], [3.875, 0.004, 16.929], [5.843, 0.025, 18.293], [5.823, 1.947, 19.651], [3.873, 1.966, 20.993], [3.838, 7.756, 22.37], [5.815, 7.753, 23.773], [5.796, 1.981, 25.159], [3.849, 1.971, 26.542], [3.879, 3.875, 16.912], [5.819, 3.855, 18.262], [5.824, 5.813, 19.65], [3.849, 5.793, 21.004], [3.891, 3.881, 22.369], [5.819, 3.885, 23.723], [5.822, 5.778, 25.182], [3.853, 5.788, 26.547], [0.007, 7.736, 27.933], [1.919, 7.754, 29.309], [1.935, 1.939, 30.65], [-0.004, 1.943, 32.001], [0.018, 3.901, 27.944], [1.942, 3.883, 29.306], [1.94, 5.819, 30.661], [0.02, 5.815, 32.025], [3.872, 0.003, 27.91], [5.839, 0.019, 29.278], [5.823, 1.944, 30.634], [3.882, 1.937, 31.992], [3.859, 3.877, 27.922], [5.815, 3.86, 29.255], [5.817, 5.815, 30.646], [3.858, 5.821, 32.025]]}, "run_times": ["r²SCAN+rVV10 relaxation of a strained layer in VASP, 2 runs (32 atoms): 861 to 1,243 s each on 16 vCPUs (AMD EPYC).", "r²SCAN and HSE06 levels of a strained layer in VASP, 2 runs (32 atoms): 557 to 1,181 s each on 16 vCPUs (AMD EPYC).", "r²SCAN levels of a strained layer, without and with spin–orbit coupling, in VASP, 2 runs (32 atoms): 427 to 587 s each on 16 vCPUs (AMD EPYC).", "r²SCAN relaxation of the superlattice in VASP (96 atoms): 829 s on 60 vCPUs (AMD EPYC)."]}